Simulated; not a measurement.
{"formula": "SrIrCuSi2", "space_group": "I-4m2", "property": "Mössbauer parameters", "of": {"nucleus": "193Ir"}, "method": {"name": "r²SCAN", "program": "dft", "known_error": "These runs use's own PAW data, which differ from the ground state's."}, "notes": ["Spin–orbit coupling is left out, which can move the gradients at and beside Ir. In our tests it moved some heavy elements' by next to nothing, and Bi's in Bi₂Se₃ by over half."], "structure": {"cell": {"a": 4.133, "c": 10.33}, "sites": [["Sr", "2a", 0, 0, 0], ["Ir", "2c", 0, 0.5, 0.25], ["Cu", "2d", 0, 0.5, 0.75], ["Si", "4e", 0, 0, 0.3689]], "relaxed_in": "r²SCAN", "starting_structure": "a calculated one from the Alexandria database"}, "values": {"sites": {"Ir": {"isomer_shift_mm_per_s": 0.53, "quadrupole_splitting_mm_per_s": -2.11, "Vzz_1e21_V_per_m2": -13.7, "asymmetry": 0, "Vzz_axis": "along c"}}}, "ground_state": {"method": "r²SCAN", "program": "dft", "energy_above_hull_meV_per_atom": 93, "magnetic_order": "none"}, "notes_on_the_results": {"notes": ["The parameters are for atoms at rest. Velocities are for the γ ray of 73 keV. The splitting has the sign of eQVzz, for the ground level's tabulated quadrupole moment Q of +751 mb (Stone, IAEA, INDC(NDS)-0833, 2021).", "By Löwdin's projections in the DFT code, Ir's d orbitals hold 8.14 electrons, and dxy + dx²−y² − (dxz + dyz)/2 − dz² is −0.13, with z along the axis of Vzz. These counts move charge from anions to cations, so they compare only between sites with like neighbours, and to about 0.03 electron. A positive imbalance makes Vzz more positive, but uneven p orbitals, which aren't counted, often outweigh it.", "The isomer shift is against Ir metal, from the density at the nucleus by a straight line that is fitted to the measured shifts of 7 sites. So few sites make the known error itself unsure, and five of them are complex ions, which we calculated in salts of our own choice."]}, "run_times": {"this_property": ["r²SCAN single point with electric field gradients (5 atoms, 4,608 k-points): 55 s on 4 vCPUs (Intel Xeon).", "r²SCAN single point with electric field gradients on a coarser k-mesh as a check (5 atoms, 2,048 k-points): 24 s on 4 vCPUs (Intel Xeon).", "r²SCAN single point (5 atoms, 972 k-points): 26 s on 4 vCPUs (Intel Xeon).", "Together these used 7.0 vCPU-minutes."]}}